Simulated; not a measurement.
{"fragment": "BF2", "formula": "BF2", "face": "W(110)", "about": "Part of a network of reactions for the thermal atomic layer deposition of W on itself. The slab was cut from the crystal at rev-vdW-DF2's lattice (a = 3.172 Å), and is 6.7 Å thick, with its lowest 50% of atoms held. In rev-vdW-DF2's tests of this slab with Cl, CO and an adatom, a finer k-mesh than the energies' moved an energy of adsorption by up to 0.04 eV (2.1%), a wider cell (where the site was the same) by 0.010 eV (0.5%), and more held layers by 0.02 eV (0.8%), where the percentages are of those energies' mean size.", "method": "Plane-wave PAW DFT. rev-vdW-DF2 made the structures and vibrations, from starts that learned potentials proposed, and r²SCAN+rVV10, optB88-vdW and RPBE are single points on those structures. optB88-vdW is close kin to rev-vdW-DF2, so their agreement shows little, and RPBE has no dispersion, so it binds large fragments too weakly. A star marks what is adsorbed. Each fragment is alone in its cell on a clean face, where a film that grows is crowded and rough. Energies are electronic, with no zero-point energy unless they say so. The slab is W64, with its lowest 32 atoms held, in a cell of 1.14 nm² by 22.5 Å, with a dipole correction. Its k-mesh is 3×3 for structures and 3×3 for energies, which are extrapolated from a Gaussian smearing of 0.2 eV. Each energy had a search for lower electronic states. rev-vdW-DF2's also tested for a magnet, and the other methods have spin only where it found one. Free molecules and solids were relaxed in rev-vdW-DF2 too, in cells and meshes of their own, and each method has one cutoff for them and the slab. Atoms count as bonded within 1.22 times the sum of their covalent radii plus 0.1 Å, and hollows of different stacking aren't told apart. Wavenumbers are with the slab held still, so by the reduced mass the stretch of a bond to one of its atoms is too low, by up to about half where that atom is much the lighter.", "search": "The learned potential PET-MAD relaxed 112 starts, which were made by docking it at random sites. It then tried 64 changes to the lowest. Another learned potential relaxed 144 more starts. DFT relaxed 5 of the proposed structures.", "known_errors": ["Against 9 binding energies of H, O and small molecules on Ru, Rh and Ir, derived from measurements, the mean absolute error was 0.33 eV (29% of the mean size) in rev-vdW-DF2, 0.49 (43%) in r²SCAN+rVV10, 0.33 (29%) in optB88-vdW and 0.29 (25%) in RPBE. In rev-vdW-DF2, all of them were too strong. RPBE's error is mostly that of NH₃ and two alkanes, which it binds too weakly or not at all. In rev-vdW-DF2, 7 differences between them of over 0.2 eV (0.61 on average) were 25% off, and 100% had the right sign. So rev-vdW-DF2 missed our pass mark (0.2 eV and 25%, with differences under 50% off and 85% right in sign). Trends between faces are barely tested. No measured case had a halogen, a precursor or a large ligand, or was on Mo or a compound.", "A random 75 early fragments were searched again, about three times as hard and from another seed. In rev-vdW-DF2 that found a state over 0.1 eV lower (3% of a mean formation energy) in 6 of them, by at most 0.8 eV. The larger ones among them had had about 50 to 65 starts on PET-MAD, where later ones have 112."], "first_starts_that_became_something_else_on_PET-MAD": {"BF* + F*": 1}, "formation_energy_eV": {"reaction": "2 HF(g) + BH3(g) → BF2* + 2.5 H2(g)", "rev-vdW-DF2": -3.45, "r²SCAN+rVV10": -3.69, "optB88-vdW": -3.48, "RPBE": -2.78, "range": "0.91 eV, 27% of their mean size (0.24 eV without RPBE)", "signs": "agree"}, "in_rev-vdW-DF2": {"bonded": "B to 2 W; F to 1 W", "bonds_to_the_slab_Å": {"B2–W(s)": [2.28, 2.63], "F3–W(s)": [2.35]}, "own_bonds_Å": {"F1–B2": 1.33, "B2–F3": 1.41}, "bader_charge_e": -0.51, "bader_charges_e": {"F1": -0.84, "B2": 1.18, "F3": -0.85}, "work_function_eV": {"clean": 5.02, "with_it": 5.2}, "d_band_centre_of_the_bonded_atoms_when_clean_eV": 0.0, "largest_move_of_a_slab_atom_Å": 0.06, "wavenumbers_cm-1": "32 77 102 159 235 385 530 897 1196", "poses_and_their_eV_above_it_on_the_structures_mesh": [["B to 2 W; F to 1 W", 0.0], ["F to 1 W; B to 2 W", 0.0]], "structure_Å": "F1 0.00 0.00 3.14; B2 0.72 0.22 2.04; F3 2.08 0.39 2.37; W(s) -0.33 0.59 0.05; W(s) 2.41 0.60 0.05"}, "run_times": ["a search for a fragment's poses with the learned potential PET-MAD (67 atoms): 255 s on 16 vCPUs (AMD EPYC).", "relaxations with a learned potential, and not DFT (67 atoms): 8 s on one shared H100.", "rev-vdW-DF2 relaxation of a slab, 6 runs (64 to 67 atoms): 78 to 1,192 s each on 16 vCPUs (AMD EPYC, Intel Xeon).", "rev-vdW-DF2 single point on a slab, with a search for lower electronic states, 3 runs (64 to 67 atoms): 35 to 591 s each on 16 vCPUs (AMD EPYC, Intel Xeon).", "r²SCAN+rVV10 single point on a slab, with a search for lower electronic states, 2 runs (64 to 67 atoms): 132 to 196 s each on 16 vCPUs (AMD EPYC, Intel Xeon).", "optB88-vdW single point on a slab, with a search for lower electronic states, 2 runs (64 to 67 atoms): 55 to 75 s each on 16 vCPUs (AMD EPYC).", "RPBE single point on a slab, with a search for lower electronic states, 2 runs (64 to 67 atoms): 36 s each on 16 vCPUs (AMD EPYC).", "rev-vdW-DF2 force constants of an adsorbate by finite differences in the DFT code (67 atoms): 1,305 s on 16 vCPUs (Intel Xeon)."]}